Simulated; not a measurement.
{"step": "Ru(EtCp)(dmpd)* → Ru(dmpd)* + (EtCp)*", "covered_by": "H*, 8 in the cell, or 5.0 a nm²", "abbreviations": {"dmpd": "2,4-dimethylpentadienyl, C7H11", "EtCp": "ethylcyclopentadienyl, C7H9"}, "face": "Ru(0001)", "about": "Part of a network of reactions for the thermal atomic layer deposition of Ru on itself. The slab was cut from the crystal at rev-vdW-DF2's lattice (a = 2.711, c = 4.276 Å), and is 6.4 Å thick, with its lowest 50% of atoms held. In rev-vdW-DF2's tests of this slab with Cl, CO and an adatom, a finer k-mesh than the energies' moved an energy of adsorption by up to 0.01 eV (0.5%), a wider cell (where the site was the same) by 0.01 eV (0.6%), and more held layers by 0.07 eV (3.3%), where the percentages are of those energies' mean size.", "method": "Plane-wave PAW DFT in our DFT code. rev-vdW-DF2 made the structures and vibrations, from starts that learned potentials proposed, and r²SCAN+rVV10, optB88-vdW and RPBE are single points on those structures. optB88-vdW is close kin to rev-vdW-DF2, so their agreement shows little. RPBE has no dispersion, so it binds large fragments too weakly, to the slab and to each other. A star marks what is adsorbed. Energies are electronic, with no zero-point energy unless they say so. PET-MAD ran with D3 dispersion. The slab is Ru100, with its lowest 50 atoms held, in a cell of 1.59 nm² by 27.5 Å, with a dipole correction. Its k-mesh is 2×2 shifted for structures and 3×3 shifted for energies, which are extrapolated from a Gaussian smearing of 0.2 eV. Each energy had a search for lower electronic states. rev-vdW-DF2's also tested for a magnet, and the other methods have spin only where it found one. In a bond or a structure the slab's atoms are marked (s) and the layer's (l), and z is from the slab's highest atom under the layer alone. Atoms count as bonded within 1.22 times the sum of their covalent radii plus 0.1 Å, and hollows of different stacking aren't told apart. Wavenumbers are with the slab held still, so by the reduced mass the stretch of a bond to one of its atoms is too low, by up to about half where that atom is much the lighter. The layer is held still too, so the stretch of a heavy atom's bond to one of its light atoms can be several times too low. The layer's copies are spectators, and whatever the equation names is added to them. Every structure has that same count, which stay whole on the slab but are arranged anew, and its energy is taken against the layer alone, as its own search arranged it, which needn't be the lowest way. What is added can squeeze the spectators into the rest of a small cell, which can cost more than on a wide face at this coverage. Only a metal atom that is added, bare or in a complex, may bond to spectators, and not if one of its ligands is their like. Any other bond to one counts as another species, and so as another step. Whether such a layer would form, or last at a process's temperature, isn't tested here. Each reactant and product is at its lowest found, in a cell of its own with the whole layer. But Ru(EtCp)(dmpd)* was sought by landing the free molecule, so a lower form may lie behind a barrier. A path may pass through such a form, and the values still count from the given one.", "the_layer_alone_in_rev-vdW-DF2": {"copies_by_their_bonds": {"H to 3 Ru": 8}}, "search": "The learned potential PET-MAD began 32 scans, tried tops in 144 further arrangements of the spectators, and refined the lowest. DFT tried 3 of its lowest paths, and a lower one may exist. Moves between sites, of the spectators too, are taken to be faster than the step.", "known_errors": ["Against 15 barriers of small molecules on Ru, Rh, Ir and NiAl, derived from measurements (three are those of functionals that match molecular beams, one of them RPBE), the mean absolute error was 0.41 eV (46% of the mean size) in rev-vdW-DF2, 0.50 (55%) in r²SCAN+rVV10, 0.35 (39%) in optB88-vdW and 0.16 (18%) in RPBE. On average rev-vdW-DF2 put the 7 from the gas 0.56 eV (77%) too low, the 5 splittings on the surface 0.29 eV (31%) too low and the 3 recombinations 0.28 eV (22%) too high. In rev-vdW-DF2, 29 differences between them of over 0.2 eV (0.87 on average) were 58% off, and 86% had the right sign. So rev-vdW-DF2 missed our pass mark (0.2 eV and 25%, with differences under 50% off and 85% right in sign). RPBE met it. Trends between faces are barely tested. No measured case had a halogen, a precursor or a large ligand, or was on Mo or a silicide.", "In all 26 whole reactions that were checked against tabulated enthalpies (of metal halides, carbonyls and RuO₄), all four methods put the way from the gaseous precursor to the film too far uphill, by a mean 1.6 to 1.9 eV a molecule (47% to 57% of the mean size). Their spread doesn't show this error, and how it's shared among the steps is unknown.", "That check is of clean faces. Among spectators only two values were checked, water's binding among O on Ru and CO's barrier to burning among O on Rh (with 0.44 of a layer, against the measured 0.5), and the mean absolute error was 0.18 eV (20% of the mean size) in rev-vdW-DF2, 0.33 (37%) in r²SCAN+rVV10, 0.18 (21%) in optB88-vdW and 0.27 (30%) in RPBE. These are too few for a pass.", "A lower arrangement may exist. A fragment that is no step's reactant has seldom had such a start.", "Of 161 random states and tops on covered faces, a search twice as long from another seed found one lower by over 0.1 eV for 29 (18%), by 1.12 eV at most, and only a higher one for 25. It found one for 1 of the 2 that had none.", "In 14 random cases with no spin in the narrower cells, VASP's r²SCAN+rVV10 gave the saddles' heights over their two ends within 0.008 eV of this program's on average (1.0% of their mean size), and 0.04 eV at worst."], "outcome": "The top is a saddle that was converged on DFT's forces, with a negative curvature along its mode. DFT relaxations from its two sides gave the structures before and after it. Those could stop at 0.05 eV/Å, so either may be a shelf and no true minimum. It's the highest point of a path of several stages, not all of which DFT followed. The saddle's mode hardly changes the reacting Ru–C distance, so it's mainly another motion, such as a turn, a slide or an approach to the slab.", "top_above_the_reactants_eV": {"covered": {"rev-vdW-DF2": 1.07, "r²SCAN+rVV10": 1.07, "optB88-vdW": 1.14, "RPBE": 1.44, "range": "0.37 eV, 31% of their mean size (0.07 eV without RPBE)"}, "clean": {"r²SCAN+rVV10": 0.99, "optB88-vdW": 0.98, "RPBE": 1.17}}, "top_above_the_free_molecule_eV": {"covered": {"rev-vdW-DF2": -0.36, "r²SCAN+rVV10": -0.73, "optB88-vdW": -0.31, "RPBE": 2.04, "range": "2.77 eV, 322% of their mean size (0.42 eV without RPBE)", "signs": "differ, but only by RPBE's"}, "clean": {"r²SCAN+rVV10": -0.94, "optB88-vdW": -0.52, "RPBE": 1.8}}, "rise_of_the_top_from_the_clean_face_eV": {"r²SCAN+rVV10": 0.21, "RPBE": 0.24, "signs": "agree"}, "rates": {"about": "By transition-state theory, at kT/h over the highest in free energy of the top and the two sides, with no tunnelling, diffusion or count of equivalent paths. Where two fragments meet, a constant is per site, and is to be multiplied by both coverages. The adsorbate's atoms vibrate harmonically on a rigid slab, with imaginary modes and those under 50 cm⁻¹ raised to that, which understates the entropy of what is loosely bound. They leave out the layer's own vibrations and the entropy of its arrangements. The products apart have no energy here, so no rise to them is counted.", "°C": [200, 300, 400], "forward": {"rev-vdW-DF2_zero_point_change_to_the_top_eV": -0.13, "rev-vdW-DF2_prefactor_over_the_top_at_300_°C_per_s": "8.8e+12", "log10_rate_constant_per_s": {"rev-vdW-DF2": [2.9, 4.7, 6.0], "r²SCAN+rVV10": [2.9, 4.7, 6.0], "optB88-vdW": [2.2, 4.1, 5.5], "RPBE": [-1.0, 1.4, 3.2], "range": [3.9, 3.3, 2.8], "range_without_RPBE": [0.7, 0.6, 0.5]}}, "from_the_gas": {"about": "Of an ideal gas that is trapped at every collision, and then either leaves or takes this step, on 15 sites a nm². It assumes a free way to where the path begins, which may be a ready hole in the layer, so the real chance may be orders of magnitude lower.", "collisions_per_site_and_s_at_10_Pa": [4700.0, 4300.0, 4000.0], "log10_chance_per_collision_if_the_way_in_is_free": {"rev-vdW-DF2": [-0.2, -0.8, -1.2], "r²SCAN+rVV10": [0.0, 0.0, 0.0], "optB88-vdW": [-0.5, -1.2, -1.6], "RPBE": [-25.5, -21.8, -19.2], "range": [25.5, 21.8, 19.2], "range_without_RPBE": [0.5, 1.2, 1.6]}}}, "in_rev-vdW-DF2": {"apart": {"Ru(EtCp)(dmpd)*": "C to 1 Ru (×2); C to 2 Ru; H to 1 Ru"}, "along_the_path": {"before": {"eV_against_the_top_on_the_structures_mesh": -0.15, "parting_Ru1–C32_Å": 2.23, "bonded": "H to 1 Ru; C to 1 Ru (×4)"}, "top": {"eV_against_the_top_on_the_structures_mesh": 0.0, "parting_Ru1–C32_Å": 2.15, "bonded": "H to 1 Ru; C to 1 Ru (×4)"}, "after": {"eV_against_the_top_on_the_structures_mesh": -2.75, "parting_Ru1–C32_Å": 3.76, "bonded": "Ru to 3 Ru; H to 1 Ru; C to 1 Ru (×4)"}}, "at_the_top": {"bonds_to_the_slab_Å": {"H25–Ru(s)": [1.96], "C28–Ru(s)": [2.2], "C30–Ru(s)": [2.3], "C32–Ru(s)": [2.21], "C34–Ru(s)": [2.15]}, "own_bonds_Å": {"Ru1–C2": 2.12, "Ru1–C5": 2.17, "C2–C5": 1.44, "C5–C6": 1.51, "Ru1–C10": 2.17, "C5–C10": 1.42, "Ru1–C12": 2.12, "C10–C12": 1.44, "Ru1–C13": 2.13, "C12–C13": 1.43, "C12–C16": 1.51, "C20–C24": 1.52, "C24–H25": 1.15, "C24–C27": 1.5, "C27–C28": 1.45, "C28–C30": 1.47, "Ru1–C32": 2.15, "C30–C32": 1.45, "Ru1–H33": 1.93, "C32–H33": 1.16, "Ru1–C34": 2.43, "C27–C34": 1.46, "C32–C34": 1.49}, "bader_charge_e": -0.05, "bader_charges_e": {"Ru1": 0.6, "C2": -0.1, "C5": -0.07, "C6": 0.03, "C10": -0.1, "C12": -0.07, "C13": -0.09, "C16": 0.03, "C20": 0.02, "C24": 0.03, "C27": -0.07, "C28": -0.12, "C30": -0.11, "C32": -0.32, "C34": -0.21}, "work_function_eV": {"the_layer_alone": 5.3, "with_it": 3.6}, "wavenumbers_cm-1": "51i 26 34 41 48 64 71 95 114 129 153 166 168 180 186 220 233 245 295 303 339 370 400 414 422 429 438 444 502 514 533 569 584 597 606 659 691 726 750 763 802 809 838 848 858 896 913 935 949 962 964 975 982 990 1009 1012 1015 1034 1040 1043 1125 1149 1174 1187 1233 1252 1262 1285 1302 1343 1352 1355 1361 1366 1369 1417 1423 1429 1431 1433 1440 1446 1456 1466 1474 2336 2371 2800 2895 2928 2933 2935 2973 2973 2989 2991 3007 3016 3016 3024 3038 3064 3067 3081 3093", "to_the_nearest_spectators_Å": ["H4–H(l) 2.72", "H25–H(l) 2.89", "H15–H(l) 3.01"], "structure_Å": "Ru1 0.00 0.00 3.59; C2 -1.07 -1.82 3.39; H3 -0.41 -2.67 3.23; H4 -1.92 -1.81 2.69; C5 -1.35 -1.28 4.70; C6 -2.77 -0.95 5.08; H7 -3.25 -1.83 5.54; H8 -3.37 -0.69 4.20; H9 -2.82 -0.12 5.81; C10 -0.29 -0.88 5.56; H11 -0.59 -0.33 6.45; C12 1.11 -0.79 5.21; C13 1.60 -1.34 3.98; H14 1.36 -2.35 3.64; H15 2.61 -1.01 3.68; C16 1.99 0.05 6.09; H17 2.46 -0.58 6.86; H18 1.43 0.85 6.59; H19 2.80 0.50 5.50; C20 -3.36 2.80 3.40; H21 -2.89 2.35 4.29; H22 -4.26 3.34 3.72; H23 -3.70 1.98 2.73; C24 -2.39 3.73 2.69; H25 -3.02 4.29 1.90; H26 -2.11 4.58 3.33; C27 -1.14 3.09 2.18; C28 0.15 3.75 2.15; H29 0.31 4.71 2.65; C30 1.20 2.72 2.11; H31 2.20 2.88 2.52; C32 0.54 1.43 2.07; H33 1.06 0.39 2.02; C34 -0.93 1.65 2.07; H35 -1.65 0.91 2.50; Ru(s) -2.77 4.08 -0.03; Ru(s) -0.03 4.09 -0.01; Ru(s) 1.34 1.72 0.04; Ru(s) -1.40 1.69 -0.03; H(l) -4.07 -1.41 1.06; H(l) -5.45 5.61 1.05; H(l) 4.02 -1.42 1.06"}}, "notes": ["On the clean face, the saddle's mode hardly changes the reacting Ru–C distance, so it's mainly another motion, such as a turn, a slide or an approach to the slab.", "In RPBE the reactant lies above the free molecule at this structure, so barriers and rates from that state mean little there."], "doubts": ["The barrier to getting through the layer from the gas has no estimate here, and may be what limits this step."], "run_times": ["a search for a fragment's layers with the learned potential PET-MAD (138 atoms): 2,236 s on 16 vCPUs (AMD EPYC).", "anneals by molecular dynamics, and relaxations with a learned potential, and not DFT (108 atoms): 97 s on one shared H100.", "relaxations with a learned potential, and not DFT (108 atoms): 1 s on one shared H100.", "rev-vdW-DF2 relaxation of a slab in our DFT code, 5 runs (108 atoms): 61 to 91 s each on 16 vCPUs (AMD EPYC).", "rev-vdW-DF2 single point on a slab in our DFT code, with a search for lower electronic states, 4 runs (108 to 143 atoms): 52 to 1,921 s each on 16 vCPUs (AMD EPYC).", "a search for a fragment's poses with the learned potential PET-MAD (135 atoms): 786 s on 16 vCPUs (AMD EPYC).", "a search for a step's saddles with the learned potential PET-MAD, 2 runs (135 to 143 atoms): 3,737 to 4,990 s each on 16 vCPUs (AMD EPYC).", "a search for a fragment's poses among spectators with the learned potential PET-MAD (143 atoms): 403 s on 16 vCPUs (AMD EPYC).", "rev-vdW-DF2 search for a saddle and its ends in our DFT code, with the learned potential PET-MAD choosing the steps (143 atoms): 4,394 s on 16 vCPUs (AMD EPYC).", "r²SCAN+rVV10 single point on a slab in our DFT code, with a search for lower electronic states, 2 runs (108 to 143 atoms): 416 to 591 s each on 16 vCPUs (AMD EPYC).", "optB88-vdW single point on a slab in our DFT code, with a search for lower electronic states, 2 runs (108 to 143 atoms): 87 to 162 s each on 16 vCPUs (AMD EPYC).", "RPBE single point on a slab in our DFT code, with a search for lower electronic states, 2 runs (108 to 143 atoms): 66 to 101 s each on 16 vCPUs (AMD EPYC).", "rev-vdW-DF2 force constants of an adsorbate by finite differences in our DFT code, 6 runs (143 atoms): 1,508 to 2,369 s each on 16 vCPUs (AMD EPYC)."]}